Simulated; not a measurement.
{"formula": "Au6GaSb2", "space_group": "C2/m", "property": "Bader charges", "method": {"name": "r²SCAN, with Bader's analysis of the density", "program": "our DFT code", "known_error": "In our tests on over 100 crystals, our DFT code's and VASP's mean charges of an element differed by 0.01 e in the median, and by about 0.3 e at most, in perchlorates, where our DFT code's match a calculation with all the electrons."}, "notes": ["Sites are numbered by element in the order of the structure's list, and are given only where an element's atoms differ by 0.05 e or more.", "A Bader charge is not an oxidation state: in a salt it's usually smaller, and in an alloy it also counts how the atoms share the space.", "Our own script averages the atoms' charges, and gives any maximum of the density on a bond between two like atoms of a non-metal or metalloid to those atoms.", "Electrons between the atoms, as in an electride, count as an atom's unless the density has a maximum there.", "The values leave out spin–orbit coupling."], "values": {"mean_charges_e": {"Au": -0.32, "Ga": 0.74, "Sb": 0.59}, "charges_of_unlike_sites_e": {"Au1": -0.18, "Au2": -0.33, "Au3": -0.44}, "mean_basin_volumes_Å3": {"Au": 22.5, "Ga": 14.5, "Sb": 23.5}}, "structure": {"cell": {"a": 13.373, "b": 3.801, "c": 8.241, "beta": 110.16}, "sites": [["Au", "4i", 0.1721, 0, 0.9312], ["Au", "4i", 0.287, 0, 0.2978], ["Au", "4i", 0.4858, 0, 0.2269], ["Ga", "2a", 0, 0, 0], ["Sb", "4i", 0.1268, 0, 0.4267]], "relaxed_in": "r²SCAN", "starting_structure": "a calculated one from the Alexandria database"}, "ground_state": {"method": "r²SCAN", "program": "our DFT code", "energy_above_hull_meV_per_atom": 88, "magnetic_order": "none"}, "run_times": {"this_property": ["Our DFT code, r²SCAN single point with Bader charges (9 atoms, 480 k-points): 15 s on 16 vCPUs (AMD EPYC)."]}}